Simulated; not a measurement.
{"formula": "Ba3In2Sb4", "space_group": "Pnnm", "property": "orbital make-up of the electronic states", "method": {"name": "r²SCAN+rVV10, with Löwdin's projections of the states", "program": "our DFT code", "known_error": "In our tests on 61 crystals, our DFT code and VASP agreed within 0.05 eV on a centre and 1 point on a share nine times in ten, but another choice of orbitals often changes a share by 10 to 60% of itself, and typically moves a centre by 0.1 eV, or by 0.3 for an early metal's d and 0.7 for a metal's p."}, "notes": ["Our DFT code projects the states on free atoms' orbitals, made orthogonal by Löwdin's method, and our own script averages over energy, so counts and shares are approximate.", "A shell's centre is the mean energy of the middle 80% of its filled states, over all its element's atoms, and its marks are the means around their 10% and 90% points. Its count includes its share of the bonds, so a formally empty shell has one too.", "Energies are from the valence-band top, and states are counted down to −17 eV. A shell may have gaps between its marks, so its centre is a mean and needn't be a level. Weight in a distant band can pull a mark far out, and the centre too.", "The shares of the highest filled and the lowest empty state are means over any states that are degenerate with them. Those within 0.3 eV can differ, since a flatter band nearby can outweigh that state.", "The rest of the states lies in shells that aren't named, such as most elements' outer s, or in no orbital, as between the atoms. Most metals' empty p shells aren't projected on, so their neighbours' counts and shares take in part of that weight.", "The empty d shell of Ba is projected on for the shares, and not for the counts.", "The d shell of Ba is wide enough to take in part of the neighbours' states, so its weight in the filled states can be too high.", "These states are calculated without spin–orbit coupling, which would split Ba 5p, In 5p and Sb 5p, and could mix or swap the make-up of the band edges.", "The remaining notes are on the crystal's structure and ground state.", "The ground state's two gaps alone don't show whether spin–orbit coupling has inverted the bands.", "With spin–orbit coupling a gap in r²SCAN+rVV10 is usually too narrow, unless the bands are inverted, so it needn't be nearer the real one than the gap without."], "caution": "The crystal's structure or ground state is in some doubt; see the notes after the results.", "structure": {"cell": {"a": 7.653, "b": 18.324, "c": 4.843}, "sites": [["Ba", "2a", 0, 0, 0], ["Ba", "4g", 0.3007, 0.1989, 0], ["In", "4g", 0.1402, 0.4138, 0], ["Sb", "4g", 0.2292, 0.5666, 0], ["Sb", "4g", 0.2367, 0.8352, 0]], "relaxed_in": "r²SCAN+rVV10", "starting_structure": "a calculated one from the Alexandria database"}, "values": {"filled_shells": {"Ba 5p": {"electrons_per_atom": 6.0, "centre_eV": -13.63, "lower_mark_eV": -13.9, "upper_mark_eV": -13.0}, "In 5s": {"electrons_per_atom": 1.2, "centre_eV": -5.81, "lower_mark_eV": -9.5, "upper_mark_eV": -4.2}, "In 5p": {"electrons_per_atom": 1.9, "centre_eV": null, "lower_mark_eV": null, "upper_mark_eV": -1.4}, "Sb 5s": {"electrons_per_atom": 1.7, "centre_eV": -8.71, "lower_mark_eV": -9.8, "upper_mark_eV": -6.0}, "Sb 5p": {"electrons_per_atom": 4.3, "centre_eV": -1.71, "lower_mark_eV": -4.2, "upper_mark_eV": -0.7}}, "shares_within_0.3_eV_of_the_valence_band_top_percent": {"Sb 5p": 84, "Ba 5d": 10, "In 5p": 2, "the rest": 3}, "shares_within_0.3_eV_of_the_conduction_band_bottom_percent": {"Sb 5p": 30, "Ba 5d": 25, "In 5s": 21, "In 5p": 9, "Sb 5s": 8, "the rest": 7}, "shares_of_the_highest_filled_state_percent": {"Sb 5p": 93, "Ba 5d": 3, "the rest": 4}, "shares_of_the_lowest_empty_state_percent": {"In 5s": 24, "Sb 5p": 23, "Ba 5d": 17, "Sb 5s": 16, "In 5p": 8, "the rest": 12}}, "ground_state": {"method": "r²SCAN+rVV10", "program": "our DFT code", "energy_above_hull_meV_per_atom": 11, "magnetic_order": "none"}, "notes_on_the_results": {"notes": ["Part of In 5p lies far down, among the s bands, which pull its lower mark down to −9.1 eV, and can pull its centre too, which comes out at −3.61 eV, so neither is given as a value.", "The highest energy at which Ba 5p holds most of the states is −13.20 eV, and the next band begins 3.20 eV above that.", "The remaining notes are on the crystal's structure and ground state.", "In r²SCAN+rVV10, a gap as narrow as this crystal's is often half the real one, or less."]}, "run_times": {"this_property": ["Our DFT code, r²SCAN+rVV10 single point with density of states, 2 runs (18 atoms, 72 k-points, 288-point k-mesh for the density of states): 81 to 88 s each on 16 vCPUs (AMD EPYC).", "Of these, the runs added for the analysis of the shells (methods run: r²SCAN+rVV10) used 22 vCPU-minutes.", "Of these, the runs added for the analysis of the band edges (methods run: r²SCAN+rVV10) used 23 vCPU-minutes.", "A calculation may also rest on runs that weren't added for it."]}}